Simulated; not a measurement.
{"formula": "C6H28As4N2O20Zn4", "space_group": "P-1", "property": "refractive index and optical absorption", "method": {"name": "r²SCAN+rVV10 by independent particles, moved to HSE06's gap, without excitons, local fields, phonons or spin–orbit coupling", "program": "dft", "known_error": "In our tests on 54 crystals with direct gaps over 1.2 eV, it missed the refractive index measured below the gap by 3% on average, while Abbe numbers were about a quarter too high, and absorption near the edge was often only half the measured."}, "notes": ["Local fields would lower the index and the absorption most for light polarised perpendicular to its layers. In our tests on four layered semiconductors, that index less the one within the layers was 0.2 to 0.6 too high, so a large birefringence may be half the real one, and a small one many times too small or of the wrong sign.", "The remaining notes are on the crystal's structure and ground state.", "The gap in r²SCAN+rVV10 is typically 20 to 30% too narrow, by our tests."], "values": {"refractive_index_at_long_wavelengths": 1.65, "electronic_permittivity": 2.73, "refractive_index_at_589_nm": 1.67, "refractive_index_at_589_nm_by_polarisation": {"at 11° from c": 1.65, "at 34° from b": 1.66, "at 18° from a": 1.69}, "birefringence_at_long_wavelengths": 0.037, "birefringence_at_589_nm": 0.038, "abbe_number": 59, "onset_of_direct_absorption_at_1_per_μm_eV": 5.86, "onset_above_band_gap_eV": 0.51, "onset_of_direct_absorption_at_10_per_μm_eV": 6.62, "direct_absorption_at_589_nm_per_μm": 0, "efficiency_of_an_ideal_solar_cell_0.5_μm_thick_by_direct_absorption_percent": 0.0}, "structure": {"cell": {"a": 6.604, "b": 7.986, "c": 11.231, "alpha": 103.08, "beta": 101.04, "gamma": 96.36}, "sites": [["N", "2i", 0.2061, 0.2026, 0.0564], ["H", "2i", -0.0004, 0.6877, 0.7042], ["H", "2i", 0.0636, 0.6789, 0.9605], ["H", "2i", 0.0609, 0.3028, 0.9088], ["H", "2i", 0.1169, -0.0018, 0.893], ["H", "2i", 0.1735, 0.4587, 0.0554], ["H", "2i", 0.2099, 0.94, 0.0368], ["H", "2i", 0.2126, 0.225, 0.1538], ["H", "2i", 0.2499, 0.1607, 0.7352], ["H", "2i", 0.3144, 0.7624, 0.2529], ["H", "2i", 0.4204, 0.0359, 0.7433], ["H", "2i", 0.4317, 0.2076, 0.9469], ["H", "2i", 0.4754, 0.633, 0.2303], ["H", "2i", 0.4941, 0.3694, 0.093], ["H", "2i", 0.4873, 0.8509, 0.9077], ["Zn", "2i", 0.1579, 0.8846, 0.5494], ["Zn", "2i", 0.3389, 0.5629, 0.4082], ["C", "2i", 0.0843, 0.3299, 0.0103], ["C", "2i", 0.1109, 0.0185, 0.9919], ["C", "2i", 0.4275, 0.2343, 0.0458], ["As", "2i", 0.1797, 0.4596, 0.656], ["As", "2i", 0.3212, 0.1283, 0.3703], ["O", "2i", 0.0596, 0.6448, 0.4269], ["O", "2i", 0.143, 0.0685, 0.4499], ["O", "2i", 0.1517, 0.6745, 0.7154], ["O", "2i", 0.2407, 0.2941, 0.3083], ["O", "2i", 0.2658, 0.0364, 0.727], ["O", "2i", 0.2744, 0.3773, 0.775], ["O", "2i", 0.3306, 0.9672, 0.2471], ["O", "2i", 0.3312, 0.6375, 0.2435], ["O", "2i", 0.3526, 0.4659, 0.5651], ["O", "2i", 0.44, 0.8135, 0.5308]], "relaxed_in": "r²SCAN+rVV10", "starting_structure": "a measured one from the Crystallography Open Database"}, "ground_state": {"method": "r²SCAN+rVV10", "program": "dft", "energy_above_hull_meV_per_atom": 102, "magnetic_order": "none"}, "notes_on_the_results": {"notes": ["Every transition is moved up by 1.41 eV, which makes the least direct gap 5.43 eV, as in HSE06. The band gap in HSE06 is 5.35 eV, and without phonons nothing is absorbed between the two.", "The transition across r²SCAN+rVV10's least direct gap, at Γ, is weak: its Kane energy 2|p|²/m is 0.02 eV, as a mean over polarisations. The first transition at that point whose mean Kane energy is 1 eV or more lies 1.15 eV higher.", "Direct absorption that is under 1 per μm, but can still matter in a thick piece, begins at the least direct gap of 5.43 eV.", "Some polarisation reaches 1 per μm at 5.71 eV, and at 6.37 eV all of them do, a spread of 0.66 eV. The first polarisation lies at 3° from a and the last nearly perpendicular to the ab plane, 82° apart.", "Up to 12 eV, the mean ε₂, smoothed by 0.1 eV, has a peak of 1.5 at 8.2 eV.", "The onsets share the error of HSE06's gap. In our tests on crystals other than halides to which it gave 4 to 6 eV, HSE06 missed 14 measured band gaps by 0.4 eV on average, nearly always too narrow, and 28 edges of absorption by as much, either way."]}, "run_times": {"this_property": ["HSE06 single point with band energies (64 atoms, 12 k-points, bands at 7 k-points): 51 s on 16 vCPUs (AMD EPYC).", "r²SCAN+rVV10 single point with independent-particle optics (64 atoms, 36 k-points, 289 bands, k·p interpolation between the k-points): 63 s on 16 vCPUs (AMD EPYC).", "r²SCAN+rVV10 single point with independent-particle optics (64 atoms, 36 k-points, 1 k-point for the optics, 93 empty bands): 45 s on 16 vCPUs (AMD EPYC).", "Together these used 42 vCPU-minutes."]}}